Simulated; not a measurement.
{"formula": "ErAu2", "space_group": "I4/mmm", "property": "relaxed structure and ground state", "method": {"name": "rVV10", "program": "VASP 6.6.1", "in_general": "The crystal is relaxed with density functional theory in VASP, a plane-wave PAW code, using rVV10, a nonlocal van der Waals functional, with spin. DFT starts from a learned potential's guess (PET-MAD or PET-OMat) where that lies near the starting structure, and from the starting structure too where the guess goes far. A few collinear magnetic orders are tried wherever a moment survives, and the relaxation keeps the starting symmetry unless such an order lowers it. All this is at 0 K, for perfectly ordered crystals, without zero-point energy, spin–orbit coupling or a Hubbard U. VASP gives the energies, forces and stresses, and our own optimiser moves the atoms and the cell, with the stress corrected for the finite cutoff.", "caveats": ["Holding 4f in the core can leave false steps in formation energy against La and Lu, which keep it in the valence. We haven't measured them in rVV10. A frozen 4f shell overstates the lanthanides' contraction. In our r²SCAN tests against measured cells, insulators' volumes were typically 2% too large with Pr or Nd and 1 to 2% too small with Dy to Tm, against 0.5% too large with Y, La or Lu.", "Our PAW files hold the 4f electrons of Er in the core, as those of a trivalent ion, so its 4f moments and levels are left out unless a method treats that shell by name."]}, "notes": ["Er is calculated as trivalent, with its 4f electrons held in the core, so their moment and levels are left out.", "Holding 4f in the core can leave false steps in formation energy against La and Lu, which keep it in the valence. We haven't measured them in rVV10. A frozen 4f shell overstates the lanthanides' contraction. In our r²SCAN tests against measured cells, insulators' volumes were typically 2% too large with Pr or Nd and 1 to 2% too small with Dy to Tm, against 0.5% too large with Y, La or Lu."], "values": {"volume_Å3_per_atom": 21.25, "density_g_per_cm3": 14.61, "formation_energy_eV_per_atom": -0.897, "band_gap_eV": 0.0, "magnetic_order_without_4f_moments": "none"}, "structure": {"cell": {"a": 3.743, "c": 9.104}, "sites": [["Er", "2a", 0, 0, 0], ["Au", "4e", 0, 0, 0.3361]], "relaxed_in": "rVV10", "starting_structure": "a measured one from the Crystallography Open Database", "before_relaxation": {"space_group": "I4/mmm", "cell": {"a": 3.662, "c": 8.92}, "sites": [["Er", "2a", 0, 0, 0], ["Au", "4e", 0, 0, 0.333]]}}, "measured": ["Measured at an unlisted temperature: a = 3.662 Å and c = 8.920 Å (Atoji, The Journal of Chemical Physics, 1972; COD 1510393). The relaxed volume is 6.6% larger. In the measured cell, the relaxed fractional coordinates put every atom within 0.03 Å of its measured place."], "notes_on_the_results": {"notes": ["Relaxed ErAu₂: space group I4/mmm, 3 atoms in the primitive cell, 21.25 Å³ per atom, 14.61 g/cm³", "Neighbours: Er has 10 Au (8 at 3.04 and 2 at 3.06 Å). Au has 5 Au (1 at 2.98 and 4 at 3.08 Å) and 5 Er (4 at 3.04 and 1 at 3.06 Å). The shortest Er–Er distance is 3.74 Å.", "Formation energy: −0.897 eV per atom, from hcp Er (space group P6_3/mmc) and fcc Au (space group Fm-3m).", "Magnetism: no moments. No lower state came from starting with parallel spins. Er's 4f moment is left out, since its 4f electrons are held in the core.", "Band gap (rVV10): none, so it is a metal. The density of states at the Fermi level, averaged over about 0.1 eV, is 0.37 per eV per atom."]}, "run_times": {"this_calculation": ["VASP, rVV10 single point, 3 runs (3 atoms, light settings): from 17 s (400 k-points) to 34 s (400 k-points, spin-polarised) on 16 vCPUs, summing to 71 s.", "The learned potential PET-OMat, finite-difference Hessian to precondition DFT's relaxation, 2 runs (3 atoms): 8 to 10 s each on 4 vCPUs (Intel Xeon).", "VASP, rVV10 relaxation, 2 runs (3 atoms, 3 steps): 70 s (288 k-points) and 2.1 min (1,600 k-points) on 16 vCPUs (Intel Xeon).", "VASP, rVV10 single point with band energies (3 atoms, 864 k-points, bands at 153 k-points): 49 s on 16 vCPUs (Intel Xeon).", "Together these used 85 vCPU-minutes."]}}